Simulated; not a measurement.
{"formula": "EuWO4", "space_group": "I4_1/a", "property": "relaxed structure and ground state", "method": {"name": "r²SCAN+D3", "program": "dft", "in_general": "The crystal is relaxed with density functional theory in a plane-wave PAW code, using r²SCAN+D3, with spin. That is r²SCAN, a meta-GGA functional, with the D3(BJ) correction for dispersion forces. DFT starts from a learned potential's guess (PET-MAD or PET-OMat) where that lies near the starting structure, and from the starting structure too where the guess goes far. A few collinear magnetic orders are tried wherever a moment survives, and the relaxation keeps the starting symmetry unless such an order lowers it. All this is at 0 K, for perfectly ordered crystals, without zero-point energy, spin–orbit coupling or a Hubbard U. D3 adds an attraction between pairs of atoms, whose strength goes by their elements and their numbers of neighbours. It is used with Becke–Johnson damping and without its three-body term. D4 has one, but its pair terms differ too, since they depend on charges and have other fitted numbers. In the binding between layers, chains or molecules, that difference outweighed the triples in about half of 38 crystals that we compared. For some elements the pairs' strength can change abruptly with the number of neighbours, which put steps of up to 75 meV per atom in the energies of their measured crystals as we scaled the cells. Such steps turned up with Cr, Mn, Fe, Co, Ni, Ge, Mo, Tc, Ru, Pd, In, Sn, W, Re, Tl and Pb, though seldom with some of them.", "caveats": ["r²SCAN can make the volume of a compound of divalent Eu 5% too small. It also binds trivalent Eu too weakly, by about 0.6 eV for each Eu atom beyond its usual error, in our test against measurement."]}, "notes": ["r²SCAN can make the volume of a compound of divalent Eu 5% too small. It also binds trivalent Eu too weakly, by about 0.6 eV for each Eu atom beyond its usual error, in our test against measurement.", "The dispersion term of r²SCAN+D3 can change abruptly with an atom's number of neighbours. As we scaled measured crystals' cells, this put steps of up to 8 meV per atom in the energies of some with W. We didn't check this crystal or its elements' references for such a step. One could make its cell and energy wrong."], "caution": "Some of these results are doubtful; see the notes after them.", "structure": {"origin_choice": 2, "cell": {"a": 5.358, "c": 11.662}, "sites": [["Eu", "4a", 0, 0.25, 0.125], ["W", "4b", 0, 0.25, 0.625], ["O", "16f", 0.1492, 0.0119, 0.709]], "relaxed_in": "r²SCAN+D3", "starting_structure": "a calculated one from the Open Quantum Materials Database", "before_relaxation": {"space_group": "I4_1/a", "origin_choice": 2, "cell": {"a": 5.283, "c": 11.446}, "sites": [["Eu", "4a", 0, 0.25, 0.125], ["W", "4b", 0, 0.25, 0.625], ["O", "16f", 0.154, 0.0097, 0.7117]]}}, "values": {"volume_Å3_per_atom": 13.95, "density_g_per_cm3": 7.93, "formation_energy_eV_per_atom": -2.88, "band_gap_eV": 0.23, "least_direct_gap_eV": 0.23, "magnetic_order": "ferromagnetic", "net_spin_moment_μB_per_formula_unit": 7.0, "largest_atomic_spin_moment_μB": 6.65}, "notes_on_the_results": {"notes": ["Relaxed EuWO₄: space group I4_1/a, 12 atoms in the primitive cell, 13.95 Å³ per atom, 7.93 g/cm³", "Neighbours: Eu has 8 O (4 at 2.52 and 4 at 2.54 Å) [EuO₈ triangular dodecahedron]. W has 4 O at 1.80 Å [WO₄ tetrahedron, angles 107 to 114°]. O has 1 W at 1.80 Å and 2 Eu at 2.52 and 2.54 Å. The shortest Eu–W distance is 3.79 Å, Eu–Eu 3.96 Å and W–W 3.96 Å.", "Formation energy: −2.880 eV per atom, from distorted bcc Eu (space group Cmme, antiferromagnetic in r²SCAN+D3), bcc W (space group Im-3m) and O₂ molecules.", "D3's coefficients for W aren't steady in this crystal. As its lengths go from 85% to 102%, their change moves D3's energy by 9.8 meV per atom, by the program s-dftd3. In our tests of HSE06+D3, crystals in which it moved by over 8 meV per atom typically came out 2% larger in volume than in r²SCAN+rVV10, and others 3% smaller. So this cell and its energy may be false.", "Magnetism: ferromagnetic, with a net moment of 7.00 μB per formula unit (μ₀M = 0.975 T). The moments within atomic spheres, whose radii are about 0.4 of each atom's shortest bond and so grow with it, are Eu 6.65, W 0.07 μB.", "This is the lowest state found from seven collinear starts. On the structure relaxed from parallel spins, rougher runs with fewer k-points give the states these energies in meV per Eu, by the share of Eu–Eu pairs that are opposed: parallel, 0; 1/4 at 3.96 Å, half at 5.36 Å and half at 6.66 Å, +4.7; half at 3.96 Å, none at 5.36 Å and half at 6.66 Å, +5.2; 1/4 at 3.96 Å, half at 5.36 Å and 3/4 at 6.66 Å, +6.0; all at 3.96 Å, none at 5.36 Å and all at 6.66 Å, +7.3. With the full k-points, and relaxed only where that promised a gain, the best other state of short period lies 5.2 meV per Eu higher. An order that turns over less often, as with two layers up and two down, or unevenly, as with one spin in four, lies closer to parallel spins, at +4.8 meV per Eu with the full k-points, but isn't counted as the best other state. The list leaves out further states, from +6.4 up.", "Band gap (r²SCAN+D3): 0.23 eV, direct, at Γ. Both edges belong to the majority spin. The valence bands are as high at a point near k = (0.47, 0.5, 0.04), to within 0.01 eV. But r²SCAN puts europium's filled 4f states too high, so the real gap may be much wider. Here k is in the reciprocal axes of the conventional cell."], "on_the_method": {"caveats": ["The valence bands are as high at a point near k = (0.47, 0.5, 0.04), to within 0.01 eV. But r²SCAN puts europium's filled 4f states too high, so the real gap may be much wider.", "D3's coefficients for W aren't steady in this crystal. As its lengths go from 85% to 102%, their change moves D3's energy by 9.8 meV per atom, by the program s-dftd3. In our tests of HSE06+D3, crystals in which it moved by over 8 meV per atom typically came out 2% larger in volume than in r²SCAN+rVV10, and others 3% smaller. So this cell and its energy may be false.", "D3's coefficients change steeply with this crystal's size, which may have given it a false cell, energy, modulus or magnetic order."]}}, "run_times": {"this_calculation": ["The learned potential PET-OMat, first guess at the structure, which DFT may not use (12 atoms): 13 s on 4 vCPUs (AMD EPYC).", "r²SCAN+D3 single point, 5 runs (12 atoms, spin-polarised): from 15 s (75 k-points) to 70 s (245 k-points) on 4 vCPUs, summing to 2.6 min.", "r²SCAN+D3 single point, 9 runs (spin-polarised): from 8 s (12 atoms, 256 k-points) to 3.0 min (48 atoms, 108 k-points) on 16 vCPUs, summing to 5.9 min.", "r²SCAN+D3 relaxation (12 atoms, 128 k-points, spin-polarised, 6 steps): 21 s on 16 vCPUs (AMD EPYC).", "r²SCAN+D3 single point with band energies, 2 runs (12 atoms, 432 k-points, spin-polarised): 25 s (bands at 126 k-points) and 43 s (bands at 9 k-points) on 16 vCPUs.", "s-dftd3, D3 dispersion energies at several volumes (12 atoms): 1 s on 4 vCPUs (AMD EPYC).", "Together these used 2.2 vCPU-hours."]}}